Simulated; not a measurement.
{"material": "amorphous Zr₀.₆Al₀.₄O₁.₃₁N₀.₃₃ on GaN", "family": "amorphous insulators on GaN and silicon carbide", "design": {"channel": "GaN", "host": "Zr", "guest": "Al", "share": 0.4, "nitrogen": 0.2}, "what": "one cell of amorphous Zr₀.₆Al₀.₄O₁.₃₁N₀.₃₃", "formula": "Al17Zr25N13O56", "method": "Quenched from the melt with the learned potential PET-MAD, which also gave the vibrations, and relaxed with its cell in r²SCAN (our DFT code). The gap with vibrations is from one snapshot, so its difference from the gap at rest is noisy. A gap is at Γ. It passes over one filled level for every 20 anions, and up to as many empty ones that are spread over fewer than ten atoms. The optical permittivity is from r²SCAN in VASP.", "check_against_measurements": {"summary": "Barriers for holes were compared with 18 photoemission values from three groups, mostly of simple oxides on GaN. A change of insulator within one group's values was 0.63 eV off, against 1.03 eV for predicting no change, but among the metal oxides alone it was hardly better than predicting no change. Barriers for electrons failed the same check (1.6 eV off, no better than no change), and oxynitrides, the interface's own dipole and the other properties are unchecked.", "properties": {"barrier for holes": {"bar": "missed, with an error in a change of 0.63 eV, where 0.5 was allowed and predicting no change gives 1.03", "least_change_taken_as_resolved": "0.65 eV"}}, "failed": {"barrier for electrons": "an error in a change of 1.63 eV, against a bar of 0.50 and 1.60 for predicting no change"}}, "known_limit": "Against 12 measured cases on GaN and SiC, ten of this method's conduction edges were within about 0.8 eV, as often high as low. MgO's was about 3 eV too low, and that of an oxide of Al and Ti 1.5 eV too high. So a change in the barrier for electrons between insulators was no better than predicting none.", "caveats": ["By our own rule, a cell is partly crystallised if its cations' strongest Bragg peak is over half a perfect crystal's. Glassy ones have 0.15 to 0.4 of it, and some lie between.", "The hybrid's gaps of these glasses can miss those of real films by about 2 eV either way. Silica's is 9.9 eV against a measured 8.9 (Afanas'ev and Stesmans, 2000), and MgO's barriers on GaN are 2.3 eV for holes and 0.1 for electrons, against a measured 1.2 and 2.8 (Supardan and colleagues, 2019)."], "quench_ps": 13.8, "partly_crystallised": false, "density_g_cm3": 4.233, "optical_permittivity_zz": 4.04, "gap_ev": {"r2scan": 3.573, "hse06": 4.457, "dielectric_dependent_pbe0": 5.195, "dielectric_dependent_pbe0_with_vibrations": 5.073}, "cations": {"Al": {"anions_around": 4.0, "median_bond_angstrom": 1.795}, "Zr": {"anions_around": 6.0, "median_bond_angstrom": 2.134}}, "largest_force_left_ev_angstrom": 0.052, "structure_from_learned_potential": {"lattice_angstrom": [[11.446, 0.0, 0.0], [0.0, 11.446, 0.0], [0.0, 0.0, 11.446]], "sites_fractional": [["O", 0.5441, 0.1173, 0.0855], ["Al", 0.0376, 0.8578, 0.1949], ["O", 0.2269, 0.2508, 0.7819], ["N", 0.7906, 0.7987, 0.4043], ["Al", 0.1071, 0.8998, 0.6785], ["O", 0.4944, 0.6673, 0.2958], ["Al", 0.2498, 0.3652, 0.6798], ["O", 0.3322, 0.166, 0.1385], ["O", 0.5306, 0.4933, 0.4888], ["Zr", 0.7209, 0.4794, 0.4226], ["O", 0.1724, 0.4771, 0.7498], ["Zr", 0.1962, 0.6385, 0.8645], ["O", 0.1692, 0.9064, 0.2664], ["Zr", 0.3057, 0.0893, 0.7378], ["O", 0.9001, 0.407, 0.6778], ["O", 0.5714, 0.7658, 0.4897], ["O", 0.4044, 0.4701, 0.1605], ["Zr", 0.483, 0.6261, 0.8569], ["Al", 0.0244, 0.6614, 0.6638], ["O", 0.7673, 0.4462, 0.8741], ["O", 0.4389, 0.3054, 0.9533], ["Al", 0.4206, 0.1617, 0.0065], ["Al", 0.3104, 0.7845, 0.708], ["O", 0.2209, 0.3516, 0.0304], ["Zr", 0.9695, 0.0307, 0.9417], ["O", 0.1239, 0.1277, 0.9752], ["N", 0.0902, 0.1487, 0.2176], ["O", 0.6801, 0.1801, 0.2714], ["Al", 0.8413, 0.6917, 0.2825], ["Zr", 0.332, 0.2199, 0.4729], ["O", 0.8195, 0.7531, 0.9582], ["O", 0.6583, 0.6745, 0.7865], ["Zr", 0.8613, 0.3444, 0.9963], ["N", 0.978, 0.5885, 0.8174], ["O", 0.4003, 0.6694, 0.6535], ["Zr", 0.5648, 0.5875, 0.1427], ["O", 0.0621, 0.9251, 0.0586], ["Zr", 0.9501, 0.6542, 0.0019], ["N", 0.3566, 0.7675, 0.8609], ["Zr", 0.6266, 0.0665, 0.6814], ["O", 0.6269, 0.8865, 0.6999], ["Zr", 0.4177, 0.6696, 0.4777], ["Zr", 0.6172, 0.8026, 0.3215], ["N", 0.7898, 0.9879, 0.8517], ["O", 0.5629, 0.9555, 0.2831], ["O", 0.3565, 0.0733, 0.9003], ["N", 0.4871, 0.2549, 0.3778], ["Zr", 0.231, 0.9522, 0.4322], ["Zr", 0.4929, 0.1132, 0.2589], ["O", 0.2651, 0.9282, 0.6764], ["O", 0.3181, 0.8111, 0.4682], ["O", 0.5715, 0.9329, 0.9525], ["O", 0.3893, 0.336, 0.615], ["Zr", 0.2102, 0.0246, 0.1174], ["Zr", 0.1771, 0.3, 0.2022], ["O", 0.7299, 0.5832, 0.574], ["O", 0.5044, 0.4753, 0.7649], ["N", 0.1483, 0.7461, 0.7161], ["O", 0.6548, 0.3496, 0.6774], ["O", 0.1201, 0.6867, 0.0056], ["N", 0.6266, 0.4438, 0.2577], ["O", 0.7672, 0.3146, 0.4775], ["Zr", 0.1488, 0.4749, 0.4347], ["Al", 0.1523, 0.2673, 0.9182], ["O", 0.8225, 0.9372, 0.6011], ["O", 0.7042, 0.6987, 0.2], ["Al", 0.3627, 0.4235, 0.0185], ["Zr", 0.9144, 0.1304, 0.2288], ["Zr", 0.6927, 0.8398, 0.8723], ["N", 0.0238, 0.9989, 0.7683], ["O", 0.2297, 0.0989, 0.5485], ["O", 0.6373, 0.0913, 0.5135], ["O", 0.068, 0.9093, 0.5211], ["O", 0.958, 0.7277, 0.1853], ["O", 0.9437, 0.9462, 0.2746], ["Al", 0.796, 0.3023, 0.6333], ["Zr", 0.6994, 0.1033, 0.9821], ["Al", 0.7204, 0.1746, 0.4208], ["Zr", 0.4498, 0.4215, 0.3312], ["O", 0.9152, 0.5046, 0.0811], ["N", 0.6886, 0.2896, 0.0285], ["O", 0.8387, 0.0478, 0.0905], ["O", 0.8771, 0.1844, 0.9273], ["N", 0.8538, 0.5438, 0.3349], ["O", 0.4537, 0.1043, 0.6611], ["O", 0.557, 0.5055, 0.9834], ["O", 0.3438, 0.921, 0.0851], ["O", 0.3445, 0.0667, 0.3583], ["O", 0.3329, 0.5385, 0.9213], ["Al", 0.0209, 0.4404, 0.7729], ["Al", 0.8753, 0.0259, 0.718], ["Al", 0.9321, 0.4498, 0.2315], ["Zr", 0.6037, 0.3541, 0.8766], ["N", 0.0817, 0.4314, 0.2764], ["O", 0.8077, 0.1569, 0.6708], ["O", 0.3135, 0.5411, 0.4147], ["O", 0.8794, 0.7201, 0.6631], ["N", 0.8658, 0.3075, 0.1866], ["O", 0.8612, 0.1065, 0.4055], ["Al", 0.5226, 0.4154, 0.6256], ["Al", 0.6997, 0.3126, 0.1892], ["O", 0.2793, 0.3281, 0.3425], ["O", 0.1786, 0.3406, 0.546], ["Al", 0.4338, 0.8529, 0.983], ["Zr", 0.799, 0.5647, 0.7427], ["Zr", 0.9063, 0.9375, 0.4437], ["Zr", 0.7249, 0.776, 0.5842], ["O", 0.5189, 0.7213, 0.0198], ["O", 0.0246, 0.3471, 0.8924], ["O", 0.6152, 0.1738, 0.8358], ["O", 0.0599, 0.5802, 0.5391]]}, "structure_after_r2scan": {"lattice_angstrom": [[11.364, 0.101, -0.084], [0.101, 11.631, -0.372], [-0.084, -0.372, 11.343]], "sites_fractional": [["O", 0.5436, 0.1209, 0.0735], ["Al", 0.0382, 0.8584, 0.1895], ["O", 0.221, 0.2455, 0.7723], ["N", 0.7938, 0.8064, 0.3999], ["Al", 0.1078, 0.8968, 0.6791], ["O", 0.493, 0.6646, 0.2989], ["Al", 0.244, 0.3547, 0.673], ["O", 0.3295, 0.1761, 0.1351], ["O", 0.5295, 0.4842, 0.4919], ["Zr", 0.7219, 0.4785, 0.4249], ["O", 0.1713, 0.4723, 0.7465], ["Zr", 0.1956, 0.6406, 0.871], ["O", 0.1704, 0.8968, 0.2673], ["Zr", 0.3123, 0.0856, 0.7281], ["O", 0.8957, 0.4102, 0.6714], ["O", 0.58, 0.7614, 0.487], ["O", 0.4054, 0.4677, 0.1593], ["Zr", 0.4833, 0.6235, 0.8661], ["Al", 0.0211, 0.6614, 0.6741], ["O", 0.7655, 0.4425, 0.8677], ["O", 0.4369, 0.3057, 0.9481], ["Al", 0.4147, 0.1674, 0.0012], ["Al", 0.3087, 0.7845, 0.7233], ["O", 0.2169, 0.3566, 0.0218], ["Zr", 0.9787, 0.0347, 0.9479], ["O", 0.1158, 0.1471, 0.9939], ["N", 0.0954, 0.1534, 0.2394], ["O", 0.6809, 0.1796, 0.263], ["Al", 0.8413, 0.6908, 0.2831], ["Zr", 0.3152, 0.2175, 0.4487], ["O", 0.8383, 0.7737, 0.9622], ["O", 0.6568, 0.6681, 0.8112], ["Zr", 0.8606, 0.3475, 0.9925], ["N", 0.9772, 0.5878, 0.8208], ["O", 0.403, 0.678, 0.6572], ["Zr", 0.5603, 0.5793, 0.1469], ["O", 0.0748, 0.9336, 0.0635], ["Zr", 0.9473, 0.6532, 0.0067], ["N", 0.3516, 0.7637, 0.8764], ["Zr", 0.6409, 0.059, 0.678], ["O", 0.6383, 0.8774, 0.6952], ["Zr", 0.4239, 0.6689, 0.4817], ["Zr", 0.6125, 0.8011, 0.3192], ["N", 0.7898, 0.9962, 0.845], ["O", 0.5658, 0.955, 0.2838], ["O", 0.3467, 0.077, 0.8961], ["N", 0.4761, 0.245, 0.3689], ["Zr", 0.2343, 0.9441, 0.4331], ["Zr", 0.4888, 0.1018, 0.2427], ["O", 0.2662, 0.9211, 0.6755], ["O", 0.3311, 0.8103, 0.457], ["O", 0.5739, 0.9092, 0.9556], ["O", 0.3845, 0.3216, 0.607], ["Zr", 0.2169, 0.0284, 0.1464], ["Zr", 0.1675, 0.3012, 0.1889], ["O", 0.7274, 0.5883, 0.5782], ["O", 0.4946, 0.473, 0.7622], ["N", 0.1457, 0.7481, 0.7254], ["O", 0.6482, 0.3428, 0.6749], ["O", 0.1167, 0.6885, 0.0146], ["N", 0.6236, 0.4368, 0.2633], ["O", 0.7616, 0.315, 0.4752], ["Zr", 0.1495, 0.4771, 0.4332], ["Al", 0.147, 0.2652, 0.9103], ["O", 0.8284, 0.9446, 0.6016], ["O", 0.7031, 0.6909, 0.1998], ["Al", 0.3563, 0.424, 0.0149], ["Zr", 0.9167, 0.1362, 0.2361], ["Zr", 0.7056, 0.8427, 0.868], ["N", 0.0319, 0.0042, 0.7727], ["O", 0.2438, 0.0947, 0.5447], ["O", 0.6415, 0.0937, 0.5117], ["O", 0.0711, 0.9094, 0.519], ["O", 0.9574, 0.731, 0.1902], ["O", 0.9472, 0.9537, 0.2716], ["Al", 0.7932, 0.3016, 0.6312], ["Zr", 0.7063, 0.113, 0.9782], ["Al", 0.7123, 0.1758, 0.4159], ["Zr", 0.4473, 0.4147, 0.3288], ["O", 0.9061, 0.5084, 0.084], ["N", 0.6887, 0.2958, 0.0249], ["O", 0.8445, 0.0541, 0.0894], ["O", 0.8799, 0.185, 0.9294], ["N", 0.8498, 0.5488, 0.3396], ["O", 0.4673, 0.0782, 0.6689], ["O", 0.5588, 0.5038, 0.9812], ["O", 0.366, 0.9413, 0.1039], ["O", 0.3245, 0.0609, 0.3303], ["O", 0.3306, 0.54, 0.9266], ["Al", 0.0193, 0.4402, 0.7691], ["Al", 0.8844, 0.0375, 0.7211], ["Al", 0.9283, 0.4543, 0.2317], ["Zr", 0.6008, 0.3525, 0.8705], ["N", 0.0814, 0.4397, 0.2703], ["O", 0.8171, 0.1635, 0.6727], ["O", 0.3149, 0.5414, 0.4188], ["O", 0.8752, 0.7232, 0.679], ["N", 0.8698, 0.3094, 0.1859], ["O", 0.8578, 0.1113, 0.4066], ["Al", 0.5147, 0.4053, 0.6217], ["Al", 0.7018, 0.3098, 0.1883], ["O", 0.2741, 0.3369, 0.3289], ["O", 0.1738, 0.3357, 0.5329], ["Al", 0.4368, 0.8468, 0.0005], ["Zr", 0.794, 0.5656, 0.7454], ["Zr", 0.9062, 0.9463, 0.44], ["Zr", 0.7376, 0.7788, 0.5768], ["O", 0.5015, 0.7125, 0.045], ["O", 0.0194, 0.3472, 0.8824], ["O", 0.619, 0.1734, 0.8307], ["O", 0.0561, 0.5793, 0.5444]]}, "run_times": ["r²SCAN and HSE06 on the channel's crystal in our DFT code (4 atoms): 11 s on 16 vCPUs (Intel Xeon).", "melt, quench and vibrations of the glass with PET-MAD, 6 runs (111 atoms): 1,572 to 2,628 s each on 4 vCPUs (AMD EPYC).", "r²SCAN relaxation of the glass in our DFT code, 6 runs (111 atoms): 192 to 548 s each on 16 vCPUs (Intel Xeon).", "levels of the glass in our DFT code, once with HSE06 and twice with dielectric-dependent PBE0, 6 runs (111 atoms): 330 to 561 s each on 16 vCPUs (Intel Xeon).", "melt and quench of the insulator on the channel with PET-MAD, 10 runs (295 atoms): 1,022 to 1,912 s each on 16 vCPUs (AMD EPYC).", "r²SCAN relaxation of the stack in our DFT code, 10 runs (385 atoms): 374 to 1,370 s each on 16 vCPUs (AMD EPYC, Intel Xeon)."]}